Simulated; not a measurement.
{"formula": "NaLaCoWO6", "space_group": "P2_1", "property": "refractive index and optical absorption", "method": {"name": "r²SCAN+U by independent particles, moved to HSE06's gap, without excitons, local fields, phonons or spin–orbit coupling", "program": "dft", "known_error": "We have no test on magnets, and in our tests on 54 other crystals with direct gaps over 1.2 eV, it missed the refractive index measured below the gap by 3% on average."}, "notes": ["In a magnet one shift for all transitions is crude, and those within an ion's own shell, which colour many such crystals, are missing. If p, d or f levels of W form a band edge, spin–orbit coupling mixes them, which can brighten a weak or forbidden transition, though not one that parity forbids, and can shrink the spread between polarisations. r²SCAN+U misplaces the f levels of La, so the transitions from or to them are unreliable.", "Spin–orbit coupling, which is left out, narrows the band gap by an estimated 0.06 eV, and may move the onsets by as much.", "The onsets share the error of HSE06's gap. In our tests on 44 magnetic insulators of 3d metals, HSE06 missed the measured gap, mostly an edge of absorption, by 0.7 eV on average, and was usually too wide.", "The remaining notes are on the crystal's structure and ground state.", "In our tests on oxides, the gap in r²SCAN with a U missed measured ones by 0.5 eV on average, and was about as often too wide as too narrow.", "r²SCAN+U can choose the wrong magnetic order, or give one to a crystal that really has none.", "With a U, an order of the d orbitals can distort a crystal far more than it really does."], "values": {"refractive_index_at_long_wavelengths": 2.15, "electronic_permittivity": 4.61, "refractive_index_at_589_nm": 2.22, "refractive_index_at_589_nm_by_polarisation": {"nearly perpendicular to the ab plane": 2.18, "along b": 2.24, "at 9° from a": 2.24}, "birefringence_at_long_wavelengths": 0.054, "birefringence_at_589_nm": 0.063, "abbe_number": 22, "onset_of_direct_absorption_at_1_per_μm_eV": 3.82, "onset_above_band_gap_eV": 0.21, "onset_of_direct_absorption_at_10_per_μm_eV": 4.25, "direct_absorption_at_589_nm_per_μm": 0, "efficiency_of_an_ideal_solar_cell_0.5_μm_thick_by_direct_absorption_percent": 0.4}, "structure": {"cell": {"a": 5.524, "b": 5.552, "c": 7.9, "beta": 90.35}, "sites": [["Na", "2a", 0.2409, 0, 0.4995], ["La", "2a", 0.2542, 0.9418, 0.9987], ["Co", "2a", 0.2514, 0.4725, 0.2544], ["W", "2a", 0.248, 0.4732, 0.7297], ["O", "2a", 0.0215, 0.7696, 0.2785], ["O", "2a", 0.0544, 0.751, 0.7161], ["O", "2a", 0.1752, 0.4874, 0.992], ["O", "2a", 0.3303, 0.4512, 0.5088], ["O", "2a", 0.4612, 0.2099, 0.7995], ["O", "2a", 0.4833, 0.1851, 0.202]], "relaxed_in": "r²SCAN+U (U = 2.3 eV on Co and 3 eV on W)", "starting_structure": "a calculated one from the Open Quantum Materials Database"}, "ground_state": {"method": "r²SCAN+U", "program": "dft", "energy_above_hull_meV_per_atom": 0, "magnetic_order": "antiferromagnetic"}, "notes_on_the_results": {"notes": ["Every transition is moved up by 0.78 eV, which makes the least direct gap 3.62 eV, as in HSE06. That is also its band gap, to within 0.02 eV.", "The transition across r²SCAN+U's least direct gap is forbidden or nearly so: its Kane energy 2|p|²/m is under 0.01 eV. The first transition at that point whose mean Kane energy is 1 eV or more lies 1.73 eV higher.", "Some polarisation reaches 1 per μm at 3.68 eV, and at 3.95 eV all of them do, a spread of 0.27 eV. The first polarisation lies along b and the last at 42° from c, 90° apart.", "Up to 11 eV, the mean ε₂, smoothed, has peaks of 2.6 at 4.8 eV, 6.9 at 6.1 eV and 4.9 at 9.6 eV.", "The remaining notes are on the crystal's structure and ground state.", "The crystal's relaxation began in space group P2_1/m with 20 atoms in the primitive cell, and didn't keep that symmetry."]}, "run_times": {"this_property": ["HSE06 single point with band energies (40 atoms, 16 k-points, bands at 1 k-point, spin-polarised): 2.0 min on 32 vCPUs (AMD EPYC).", "r²SCAN+U single point with independent-particle optics, 2 runs (40 atoms, 80 k-points, spin-polarised): 7.1 min (1 k-point for the optics, 148 empty bands) and 78 min (197 empty bands) on 16 vCPUs (AMD EPYC).", "Together these used 24 vCPU-hours."]}}